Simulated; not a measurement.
{"formula": "Sn6As5", "space_group": "C2/m", "property": "optical response and colour of a metal", "method": {"name": "r²SCAN+rVV10", "program": "dft", "known_error": "In our tests on 21 metals, its reflectance near 633 nm missed the measured one by 4 percentage points in the median, but by 19 to 28 in copper, TiN and AuAl₂, and in an earlier test by 38 in VN."}, "notes": ["The spectrum is that of independent particles, without local fields or spin–orbit coupling. The free electrons' damping isn't calculated, but taken as 0.1 eV. The transitions between bands are smeared by 0.1 eV, and their lifetimes, which would smooth peaks and dips, are left out.", "A reflectance is a flat surface's at normal incidence, and the colour is that of its mirror reflection in daylight. They and ε are means over polarisations. The film is free-standing and has that mean ε, and the sunlight is AM1.5G. The sphere is far smaller than the wavelength, and a value for a range is a mean over photon energy. The dip is the lowest clear local minimum from 390 to 750 nm, and its place is only rough.", "The lowest plasmon is taken as the first energy at which ε₁ rises through zero with an ε₂ under 2, or under 5 if that zero is sharp. The strongest peak of energy loss can lie far higher. Over 8 eV ε₁ often grazes zero, so the plasmon can be many eV wide, and another zero could have counted. Its energy hasn't been tested against measurement."], "values": {"unscreened_plasma_energy_of_free_electrons_eV": 4.86, "least_unscreened_plasma_energy_over_polarisations_eV": 4.21, "polarisation_of_plasmon_and_onset": "in the direction in which the crystal conducts best", "lowest_plasmon_eV": 15.48, "interband_onset_eV": null, "reflectance_percent": {"450 nm": 70, "550 nm": 71, "633 nm": 69, "650 nm": 69}, "permittivity_at_633_nm": {"ε1": -12, "ε2": 35}, "dip_in_reflectance": {"wavelength_nm": 740, "reflectance_percent": 68}, "interband_ε2": {"0.5 eV": 86, "0.75 eV": 62, "1 eV": 57, "1.25 eV": 51, "1.5 eV": 42, "2 eV": 34, "3 eV": 17, "5 eV": 3.0}, "plasmonic_quality_−ε1/ε2_at_633_nm": 0.36, "colour_CIELAB": {"L*": 87, "a*": -1, "b*": 0, "C*": 1}, "sunlight_absorbed_by_an_opaque_piece_percent": 29, "daylight_through_a_10_nm_film_percent": 12, "width_of_hyperbolic_range_eV": 0.0, "absorption_of_a_small_sphere_in_water_um2_per_um3": {"400 to 700 nm": 8.8, "700 to 1350 nm": 3.0}, "mean_interband_ε2_from_800_to_2500_nm": 57}, "structure": {"cell": {"a": 7.01, "b": 12.271, "c": 6.992, "beta": 109.63}, "sites": [["Sn", "4i", 0.2435, 0, 0.7473], ["Sn", "8j", 0.2458, 0.1707, 0.2476], ["As", "2a", 0, 0, 0], ["As", "4g", 0, 0.3274, 0], ["As", "4h", 0, 0.1646, 0.5]], "relaxed_in": "r²SCAN+rVV10", "starting_structure": "a calculated one from the Alexandria database"}, "ground_state": {"method": "r²SCAN+rVV10", "program": "dft", "energy_above_hull_meV_per_atom": 93, "magnetic_order": "none"}, "notes_on_the_results": {"notes": ["The free electrons' plasma energy is 4.86 eV (5.6 at 31° from c, 4.7 along b and 4.2 at 50° from a). The plasmon is given for light polarised in the direction in which the crystal conducts best. With the transitions between bands, the lowest plasmon lies at 15.48 eV, where that polarisation's ε₁ rises through zero and ε₂, with the free electrons' part, is 0.22.", "Up to 8 eV, the mean ε₂ of the transitions between bands has a local peak of 4.3 at 6.8 eV. For light polarised in the direction in which the crystal conducts best, the ε₂ of the transitions between bands is already over 1 at 0.3 eV, the lowest energy that is looked at, so no onset is given. A clear window, in which it stays under 1 just above the plasmon, is looked for only where the plasmon lies under 5 eV.", "At 633 nm, depending on the polarisation, the reflectance runs from 68 to 70%, a contrast of 3 points by the unrounded values.", "The absorption of a small sphere of it in water has no strong, clear peak between 0.5 and 5 eV, but rises to 148 μm² per μm³ by 5 eV. The sphere's plasmon needs ε₁ near −3.5 and a small ε₂.", "From 0.68 eV to 0.89 eV, ε₁ is negative for one polarisation and positive for another. But to count as hyperbolic it has to be larger in size than ε₂ in both, and no such range is 0.05 eV wide. Within that stretch it comes nearest at 0.76 eV, where ε is −36 + 64i at 34° from c and 2.1 + 78i at 53° from a."]}, "run_times": {"this_property": ["r²SCAN+rVV10 single point with independent-particle optics (11 atoms, 252 k-points, 160 bands, k·p interpolation between the k-points): 65 s on 16 vCPUs (Intel Xeon)."]}}